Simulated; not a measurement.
{"formula": "Li2Cu2NpTe4", "space_group": "C2/m", "property": "band gap", "method": {"name": "HSE06, without phonons or spin–orbit coupling", "program": "dft", "known_error": "In our tests HSE06 left no gap in two magnets that are measured to have one of about 1 eV or more."}, "notes": ["The calculation keeps the crystal's symmetry, so it could miss a gap that needs orbitals or charges to order, or atoms to pair.", "The remaining notes are on the crystal's structure and ground state.", "A partly filled 5f shell has several states in r²SCAN, and a calculation can end in one that is up to 0.1 eV per atom above the lowest, with another gap and another ranking of the magnetic orders. In our tests, r²SCAN's volumes for metals with moments on uranium, plutonium or americium ran from 6% too small to 15% too large.", "The ground state's moments on neptunium are the spins alone, without the orbital moments that spin–orbit coupling brings. The real moments on neptunium, and their order, may be quite different, and in many such metals they vanish.", "DFT can miss strong correlation in the 5f bands of neptunium, so the real states at the Fermi level may be quite different.", "r²SCAN+rVV10 can give a metal moments that are too large, or that the real one lacks, and can choose the wrong order."], "values": {"band_gap_eV": 0.0}, "structure": {"cell": {"a": 15.653, "b": 4.086, "c": 8.331, "beta": 121.06}, "sites": [["Li", "4i", 0.1177, 0, 0.68], ["Cu", "4i", 0.313, 0, 0.0115], ["Np", "2a", 0, 0, 0], ["Te", "4i", 0.2301, 0, 0.2203], ["Te", "4i", 0.4948, 0, 0.7231]], "relaxed_in": "r²SCAN+rVV10", "starting_structure": "a calculated one from the Alexandria database"}, "ground_state": {"method": "r²SCAN+rVV10", "program": "dft", "energy_above_hull_meV_per_atom": 67, "band_gap_eV": 0.0, "band_gap_with_spin_orbit_eV": 0.0, "magnetic_order": "ferromagnetic"}, "notes_on_the_results": {"notes": ["Neither spin has a gap at the Fermi level in HSE06."]}, "run_times": {"this_property": ["HSE06 single point with band energies, with its SCF unconverged, 2 runs (9 atoms, 96 k-points, bands at 7 k-points, spin-polarised): 5.2 to 7.1 min each on 16 vCPUs (Intel Xeon).", "PBEsol+U single point, 3 runs (9 atoms, 16 k-points, spin-polarised): 10 to 59 s each on 4 vCPUs, summing to 81 s.", "PBEsol+U search for the lowest filling of the orbitals (9 atoms, 16 k-points, spin-polarised, light settings): 53 s on 4 vCPUs (AMD EPYC).", "HSE06 single point with band energies (9 atoms, 96 k-points, bands at 7 k-points, spin-polarised): 20 min on 32 vCPUs (Intel Xeon).", "Together these used 14 vCPU-hours."]}}